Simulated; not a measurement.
{"series": "A free film of tetragonal (P4₂/nmc) ZrO2 with (001) faces, 2 layers of cations thick, bare", "what_changes": "the strain", "about": "These values are gathered from the members' own records, and the series may have further members that aren't given here. A pair of members is compared in the methods that have both. The methods disagree on it if two put it in opposite orders, each by more than any stated margin, and it's otherwise too close to tell if one is within that margin. Signs are counted likewise. A percentage is null where the mean size is within the margin. Agreement between methods doesn't show that they're right.", "quantities": [{"quantity": "the mean surface energy of its two faces, in J/m²", "methods_and_checks": ["Single points, in VASP unless another code is named, on r²SCAN+rVV10 structures that the learned potential PET-MAD searched, at 0 K with static nuclei. One-shot HSE06 is HSE06's energy and levels on r²SCAN+rVV10's orbitals, without self-consistency. r²SCAN+rVV10's bare surface energies, as means over Wulff shapes, against 17 measured on oxides, nearly all by calorimetry on powders: 28% off on average (our mark is 25%), and 7 are too large in size; the changes between them are 79% off (mark 50%), and 37 of 49 go the right way. This missed our marks. The measurements disagree too: monoclinic ZrO2 has 3.45 J/m² by its heat of solution (Radha et al., 2009), and 1.93 by that of adsorbing water (Drazin and Castro, 2015). r²SCAN+rVV10's shifts of the outer atoms, against 18 from diffraction on TiO2, Al2O3, MgO and ZnO: 64% off on average (our mark is 40%), and 12 are too large in size; 16 of 18 have the right sign. This missed our marks. A search with twice the effort, from another seed, found a lower form, by over 0.02 J/m², in 0 of 40 bare films that keep their phase. The largest gain was 0.00 J/m², or 0% of their mean surface energy. The records give the forms so found, but a film with no such start may have missed as much."], "members": [{"member": "at its crystal's own lattice", "r²SCAN+rVV10": 1.526, "r²SCAN": 1.29, "PBEsol": 1.248, "LDA": 1.534, "one-shot HSE06": 1.161, "HSE06": 1.164}, {"member": "with its lattice free", "r²SCAN+rVV10": 0.983, "r²SCAN": 0.749, "PBEsol": 0.696, "LDA": 0.962, "one-shot HSE06": 0.588, "HSE06": 0.592}], "agreement": {"margin": 0.02, "all methods": {"on_each_member's_sign": {"agree": 2, "disagree": 0}, "on_each_pair's_order": {"agree": 1, "disagree": 0}}, "r²SCAN against r²SCAN+rVV10": {"on_each_member's_sign": {"agree": 2, "disagree": 0}, "on_each_pair's_order": {"agree": 1, "disagree": 0}, "mean_difference": -0.235, "mean_absolute_difference_as_percent_of_the_mean_size": 18.7, "mean_absolute_difference_in_changes_between_members_as_percent_of_their_mean_size": 0.4}, "PBEsol against r²SCAN+rVV10": {"on_each_member's_sign": {"agree": 2, "disagree": 0}, "on_each_pair's_order": {"agree": 1, "disagree": 0}, "mean_difference": -0.283, "mean_absolute_difference_as_percent_of_the_mean_size": 22.5, "mean_absolute_difference_in_changes_between_members_as_percent_of_their_mean_size": 1.7}, "LDA against r²SCAN+rVV10": {"on_each_member's_sign": {"agree": 2, "disagree": 0}, "on_each_pair's_order": {"agree": 1, "disagree": 0}, "mean_difference": -0.0065, "mean_absolute_difference_as_percent_of_the_mean_size": 1.2, "mean_absolute_difference_in_changes_between_members_as_percent_of_their_mean_size": 5.3}, "one-shot HSE06 against r²SCAN+rVV10": {"on_each_member's_sign": {"agree": 2, "disagree": 0}, "on_each_pair's_order": {"agree": 1, "disagree": 0}, "mean_difference": -0.38, "mean_absolute_difference_as_percent_of_the_mean_size": 30.3, "mean_absolute_difference_in_changes_between_members_as_percent_of_their_mean_size": 5.5}, "HSE06 against r²SCAN+rVV10": {"on_each_member's_sign": {"agree": 2, "disagree": 0}, "on_each_pair's_order": {"agree": 1, "disagree": 0}, "mean_difference": -0.377, "mean_absolute_difference_as_percent_of_the_mean_size": 30.0, "mean_absolute_difference_in_changes_between_members_as_percent_of_their_mean_size": 5.3}}}, {"quantity": "the film's energy over the compound's usual crystal, in meV per cation", "methods_and_checks": ["Single points, in VASP unless another code is named, on r²SCAN+rVV10 structures that the learned potential PET-MAD searched, at 0 K with static nuclei. One-shot HSE06 is HSE06's energy and levels on r²SCAN+rVV10's orbitals, without self-consistency. r²SCAN+rVV10's bare surface energies, as means over Wulff shapes, against 17 measured on oxides, nearly all by calorimetry on powders: 28% off on average (our mark is 25%), and 7 are too large in size; the changes between them are 79% off (mark 50%), and 37 of 49 go the right way. This missed our marks. The measurements disagree too: monoclinic ZrO2 has 3.45 J/m² by its heat of solution (Radha et al., 2009), and 1.93 by that of adsorbing water (Drazin and Castro, 2015). r²SCAN+rVV10's shifts of the outer atoms, against 18 from diffraction on TiO2, Al2O3, MgO and ZnO: 64% off on average (our mark is 40%), and 12 are too large in size; 16 of 18 have the right sign. This missed our marks. A search with twice the effort, from another seed, found a lower form, by over 0.02 J/m², in 0 of 40 bare films that keep their phase. The largest gain was 0.00 J/m², or 0% of their mean surface energy. The records give the forms so found, but a film with no such start may have missed as much."], "members": [{"member": "at its crystal's own lattice", "r²SCAN+rVV10": 1291.8, "r²SCAN": 1120.1, "PBEsol": 1085.0, "LDA": 1291.7, "one-shot HSE06": 1033.0, "HSE06": 1034.3}, {"member": "with its lattice free", "r²SCAN+rVV10": 853.5, "r²SCAN": 683.8, "PBEsol": 639.7, "LDA": 831.0, "one-shot HSE06": 570.5, "HSE06": 573.1}], "agreement": {"margin": 8.0, "all methods": {"on_each_member's_sign": {"agree": 2, "disagree": 0}, "on_each_pair's_order": {"agree": 1, "disagree": 0}}, "r²SCAN against r²SCAN+rVV10": {"on_each_member's_sign": {"agree": 2, "disagree": 0}, "on_each_pair's_order": {"agree": 1, "disagree": 0}, "mean_difference": -171.0, "mean_absolute_difference_as_percent_of_the_mean_size": 15.9, "mean_absolute_difference_in_changes_between_members_as_percent_of_their_mean_size": 0.5}, "PBEsol against r²SCAN+rVV10": {"on_each_member's_sign": {"agree": 2, "disagree": 0}, "on_each_pair's_order": {"agree": 1, "disagree": 0}, "mean_difference": -210.0, "mean_absolute_difference_as_percent_of_the_mean_size": 19.6, "mean_absolute_difference_in_changes_between_members_as_percent_of_their_mean_size": 1.6}, "LDA against r²SCAN+rVV10": {"on_each_member's_sign": {"agree": 2, "disagree": 0}, "on_each_pair's_order": {"agree": 1, "disagree": 0}, "mean_difference": -11.3, "mean_absolute_difference_as_percent_of_the_mean_size": 1.1, "mean_absolute_difference_in_changes_between_members_as_percent_of_their_mean_size": 5.1}, "one-shot HSE06 against r²SCAN+rVV10": {"on_each_member's_sign": {"agree": 2, "disagree": 0}, "on_each_pair's_order": {"agree": 1, "disagree": 0}, "mean_difference": -271.0, "mean_absolute_difference_as_percent_of_the_mean_size": 25.3, "mean_absolute_difference_in_changes_between_members_as_percent_of_their_mean_size": 5.5}, "HSE06 against r²SCAN+rVV10": {"on_each_member's_sign": {"agree": 2, "disagree": 0}, "on_each_pair's_order": {"agree": 1, "disagree": 0}, "mean_difference": -269.0, "mean_absolute_difference_as_percent_of_the_mean_size": 25.1, "mean_absolute_difference_in_changes_between_members_as_percent_of_their_mean_size": 5.2}}}, {"quantity": "the film's gap, in eV", "methods_and_checks": ["Single points, in VASP unless another code is named, on r²SCAN+rVV10 structures that the learned potential PET-MAD searched, at 0 K with static nuclei. One-shot HSE06 is HSE06's energy and levels on r²SCAN+rVV10's orbitals, without self-consistency. The crystals' ionisation energies in HSE06, one-shot or self-consistent, against 9 from photoemission on oxides and GaN: 7% off on average (our mark is 10%), and 3 are too large in size; the changes between them are 71% off (mark 50%), and 24 of 27 go the right way. This missed our marks. A search with twice the effort, from another seed, found a lower form, by over 0.02 J/m², in 0 of 40 bare films that keep their phase. The largest gain was 0.00 J/m², or 0% of their mean surface energy. The records give the forms so found, but a film with no such start may have missed as much. One-shot gaps are wider than self-consistent ones by 10% in TiO2, 32% in CeO2, and within 5% of them in our other compounds that had both."], "members": [{"member": "at its crystal's own lattice", "r²SCAN+rVV10": 4.18, "one-shot HSE06": 5.38, "HSE06": 5.27}, {"member": "with its lattice free", "r²SCAN+rVV10": 5.08, "one-shot HSE06": 6.34, "HSE06": 6.22}], "agreement": {"margin": 0.05, "all methods": {"on_each_member's_sign": {"agree": 2, "disagree": 0}, "on_each_pair's_order": {"agree": 1, "disagree": 0}}, "one-shot HSE06 against r²SCAN+rVV10": {"on_each_member's_sign": {"agree": 2, "disagree": 0}, "on_each_pair's_order": {"agree": 1, "disagree": 0}, "mean_difference": 1.23, "mean_absolute_difference_as_percent_of_the_mean_size": 26.6, "mean_absolute_difference_in_changes_between_members_as_percent_of_their_mean_size": 6.7}, "HSE06 against r²SCAN+rVV10": {"on_each_member's_sign": {"agree": 2, "disagree": 0}, "on_each_pair's_order": {"agree": 1, "disagree": 0}, "mean_difference": 1.11, "mean_absolute_difference_as_percent_of_the_mean_size": 24.1, "mean_absolute_difference_in_changes_between_members_as_percent_of_their_mean_size": 5.6}}}, {"quantity": "the crystal's ionisation energy through the film's faces, as their mean, in eV", "methods_and_checks": ["Single points, in VASP unless another code is named, on r²SCAN+rVV10 structures that the learned potential PET-MAD searched, at 0 K with static nuclei. One-shot HSE06 is HSE06's energy and levels on r²SCAN+rVV10's orbitals, without self-consistency. The crystals' ionisation energies in HSE06, one-shot or self-consistent, against 9 from photoemission on oxides and GaN: 7% off on average (our mark is 10%), and 3 are too large in size; the changes between them are 71% off (mark 50%), and 24 of 27 go the right way. This missed our marks. A search with twice the effort, from another seed, found a lower form, by over 0.02 J/m², in 0 of 40 bare films that keep their phase. The largest gain was 0.00 J/m², or 0% of their mean surface energy. The records give the forms so found, but a film with no such start may have missed as much. One-shot gaps are wider than self-consistent ones by 10% in TiO2, 32% in CeO2, and within 5% of them in our other compounds that had both."], "members": [{"member": "at its crystal's own lattice", "r²SCAN+rVV10": 7.46, "one-shot HSE06": 8.2, "HSE06": 8.18}, {"member": "with its lattice free", "r²SCAN+rVV10": 7.9, "one-shot HSE06": 8.63, "HSE06": 8.66}], "agreement": {"margin": 0.05, "all methods": {"on_each_member's_sign": {"agree": 2, "disagree": 0}, "on_each_pair's_order": {"agree": 1, "disagree": 0}}, "one-shot HSE06 against r²SCAN+rVV10": {"on_each_member's_sign": {"agree": 2, "disagree": 0}, "on_each_pair's_order": {"agree": 1, "disagree": 0}, "mean_difference": 0.735, "mean_absolute_difference_as_percent_of_the_mean_size": 9.6, "mean_absolute_difference_in_changes_between_members_as_percent_of_their_mean_size": 2.3}, "HSE06 against r²SCAN+rVV10": {"on_each_member's_sign": {"agree": 2, "disagree": 0}, "on_each_pair's_order": {"agree": 1, "disagree": 0}, "mean_difference": 0.74, "mean_absolute_difference_as_percent_of_the_mean_size": 9.6, "mean_absolute_difference_in_changes_between_members_as_percent_of_their_mean_size": 9.1}}}]}